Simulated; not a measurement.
{"series": "on α-cristobalite SiO₂(101) with 4.9 single silanols per nm²: first Zr(NMe₂)₄ binds at O–H and loses NMe₂ as HNMe₂; and in this step the radical R takes a hydrogen from the grafted group's NMe₂", "what_changes": "the radical R", "about": "These values are gathered from the members' own records, and the series may have further members that aren't given here. A pair of members is compared in the methods that have both. The methods disagree on it if two put it in opposite orders, each by more than any stated margin, and it's otherwise too close to tell if one is within that margin. Signs are counted likewise. A percentage is null where the mean size is within the margin. Agreement between methods doesn't show that they're right.", "quantities": [{"quantity": "the largest rise on the whole way from the reactants to the products, any desorption included, in eV", "methods_and_checks": ["Plane-wave PAW DFT on slabs in the DFT code, with no zero-point terms. A learned potential proposed the structures, r²SCAN+rVV10 converged them, and any other method is a single point on those. This sort of step hasn't been checked against measurements. Where 17 of our saddles' energies from the gas were set against experiments, mostly for small molecules on silicon and metals, r²SCAN+rVV10 was off by 0.38 eV on average (70% of their mean size), and too low in 16. On the same structures the error was 0.30 eV (55%) in rev-vdW-DF2, 0.28 eV (51%) in RPBE. RPBE has no dispersion term, so can put a state that dispersion binds, as it does a large adsorbed molecule, far too high. The methods' agreement is therefore also counted without it."], "members": [{"member": "H", "note": "No saddle was found. Its own record lists a doubt. It counts from a metastable form of the surface, which other members may not. Its radical was aimed by rule, with no wider search.", "r²SCAN+rVV10": 0.1, "HSE06-D3(BJ)": 0.11, "rev-vdW-DF2": 0.1, "RPBE": 0.05, "ωB97M-V": 0.19}, {"member": "NH₂", "note": "Its own record lists a doubt. It counts from a metastable form of the surface, which other members may not. Its radical was aimed by rule, with no wider search. It takes a hydrogen bond from an OH neither at the path's start nor at its top saddle.", "r²SCAN+rVV10": 0.15, "HSE06-D3(BJ)": 0.14, "rev-vdW-DF2": 0.13, "RPBE": 0.0, "ωB97M-V": 0.15}, {"member": "O", "note": "No path was found."}, {"member": "OH", "note": "No saddle was found. Its own record lists a doubt. It counts from a metastable form of the surface, which other members may not.", "r²SCAN+rVV10": 0.22, "HSE06-D3(BJ)": 0.21, "rev-vdW-DF2": 0.19, "RPBE": 0.05, "ωB97M-V": 0.21}], "agreement": {"margin": 0.03, "all methods but RPBE": {"on_each_member's_sign": {"agree": 3, "disagree": 0}, "on_each_pair's_order": {"agree": 1, "disagree": 1, "too_close_to_tell": 1}}, "all methods": {"on_each_member's_sign": {"agree": 2, "disagree": 0, "too_close_to_tell": 1}, "on_each_pair's_order": {"agree": 1, "disagree": 1, "too_close_to_tell": 1}}, "HSE06-D3(BJ) against r²SCAN+rVV10": {"on_each_member's_sign": {"agree": 3, "disagree": 0}, "on_each_pair's_order": {"agree": 2, "disagree": 0, "too_close_to_tell": 1}, "mean_difference": -0.00333, "mean_absolute_difference_as_percent_of_the_mean_size": 6.4, "mean_absolute_difference_in_changes_between_members_as_percent_of_their_mean_size": 16.7}, "rev-vdW-DF2 against r²SCAN+rVV10": {"on_each_member's_sign": {"agree": 3, "disagree": 0}, "on_each_pair's_order": {"agree": 2, "disagree": 0, "too_close_to_tell": 1}, "mean_difference": -0.0167, "mean_absolute_difference_as_percent_of_the_mean_size": 10.6, "mean_absolute_difference_in_changes_between_members_as_percent_of_their_mean_size": 25.0}, "ωB97M-V against r²SCAN+rVV10": {"on_each_member's_sign": {"agree": 3, "disagree": 0}, "on_each_pair's_order": {"agree": 1, "disagree": 1, "too_close_to_tell": 1}, "mean_difference": 0.0267, "mean_absolute_difference_as_percent_of_the_mean_size": 21.3, "mean_absolute_difference_in_changes_between_members_as_percent_of_their_mean_size": 83.3}, "RPBE against r²SCAN+rVV10": {"on_each_member's_sign": {"agree": 2, "disagree": 0, "too_close_to_tell": 1}, "on_each_pair's_order": {"agree": 1, "disagree": 1, "too_close_to_tell": 1}, "mean_difference": -0.123, "mean_absolute_difference_as_percent_of_the_mean_size": 78.7, "mean_absolute_difference_in_changes_between_members_as_percent_of_their_mean_size": 100.0}}}, {"quantity": "the adsorption energy, in eV", "methods_and_checks": ["Plane-wave PAW DFT on slabs in the DFT code, with no zero-point terms. A learned potential proposed the structures, r²SCAN+rVV10 converged them, and any other method is a single point on those. This sort of step hasn't been checked against measurements. Where 17 of our saddles' energies from the gas were set against experiments, mostly for small molecules on silicon and metals, r²SCAN+rVV10 was off by 0.38 eV on average (70% of their mean size), and too low in 16. On the same structures the error was 0.30 eV (55%) in rev-vdW-DF2, 0.28 eV (51%) in RPBE. RPBE has no dispersion term, so can put a state that dispersion binds, as it does a large adsorbed molecule, far too high. The methods' agreement is therefore also counted without it."], "members": [{"member": "H", "note": "Its own record lists a doubt. It counts from a metastable form of the surface, which other members may not. Its radical was aimed by rule, with no wider search.", "r²SCAN+rVV10": -0.1, "HSE06-D3(BJ)": 0.06, "rev-vdW-DF2": -0.16, "RPBE": 0.05, "ωB97M-V": 0.19}, {"member": "NH₂", "note": "Its own record lists a doubt. It counts from a metastable form of the surface, which other members may not. Its radical was aimed by rule, with no wider search. It takes a hydrogen bond from an OH neither at the path's start nor at its top saddle.", "r²SCAN+rVV10": -0.12, "HSE06-D3(BJ)": -0.08, "rev-vdW-DF2": -0.22, "RPBE": -0.05, "ωB97M-V": -0.02}], "agreement": {"margin": 0.03, "all methods but RPBE": {"on_each_member's_sign": {"agree": 0, "disagree": 1, "too_close_to_tell": 1}, "on_each_pair's_order": {"agree": 0, "disagree": 0, "too_close_to_tell": 1}}, "all methods": {"on_each_member's_sign": {"agree": 0, "disagree": 1, "too_close_to_tell": 1}, "on_each_pair's_order": {"agree": 0, "disagree": 0, "too_close_to_tell": 1}}, "HSE06-D3(BJ) against r²SCAN+rVV10": {"on_each_member's_sign": {"agree": 1, "disagree": 1}, "on_each_pair's_order": {"agree": 0, "disagree": 0, "too_close_to_tell": 1}, "mean_difference": 0.1, "mean_absolute_difference_as_percent_of_the_mean_size": 90.9, "mean_absolute_difference_in_changes_between_members_as_percent_of_their_mean_size": null}, "rev-vdW-DF2 against r²SCAN+rVV10": {"on_each_member's_sign": {"agree": 2, "disagree": 0}, "on_each_pair's_order": {"agree": 0, "disagree": 0, "too_close_to_tell": 1}, "mean_difference": -0.08, "mean_absolute_difference_as_percent_of_the_mean_size": 72.7, "mean_absolute_difference_in_changes_between_members_as_percent_of_their_mean_size": null}, "ωB97M-V against r²SCAN+rVV10": {"on_each_member's_sign": {"agree": 0, "disagree": 1, "too_close_to_tell": 1}, "on_each_pair's_order": {"agree": 0, "disagree": 0, "too_close_to_tell": 1}, "mean_difference": 0.195, "mean_absolute_difference_as_percent_of_the_mean_size": 177.3, "mean_absolute_difference_in_changes_between_members_as_percent_of_their_mean_size": null}, "RPBE against r²SCAN+rVV10": {"on_each_member's_sign": {"agree": 1, "disagree": 1}, "on_each_pair's_order": {"agree": 0, "disagree": 0, "too_close_to_tell": 1}, "mean_difference": 0.11, "mean_absolute_difference_as_percent_of_the_mean_size": 100.0, "mean_absolute_difference_in_changes_between_members_as_percent_of_their_mean_size": null}}}, {"quantity": "the reaction energy, in eV", "methods_and_checks": ["Plane-wave PAW DFT on slabs in the DFT code, with no zero-point terms. A learned potential proposed the structures, r²SCAN+rVV10 converged them, and any other method is a single point on those. This sort of step hasn't been checked against measurements. Where 17 of our saddles' energies from the gas were set against experiments, mostly for small molecules on silicon and metals, r²SCAN+rVV10 was off by 0.38 eV on average (70% of their mean size), and too low in 16. On the same structures the error was 0.30 eV (55%) in rev-vdW-DF2, 0.28 eV (51%) in RPBE. RPBE has no dispersion term, so can put a state that dispersion binds, as it does a large adsorbed molecule, far too high. The methods' agreement is therefore also counted without it."], "members": [{"member": "H", "note": "Its own record lists a doubt. It counts from a metastable form of the surface, which other members may not. Its radical was aimed by rule, with no wider search.", "r²SCAN+rVV10": -0.78, "HSE06-D3(BJ)": -0.58, "rev-vdW-DF2": -0.89, "RPBE": -0.81, "ωB97M-V": -0.58}, {"member": "NH₂", "note": "Its own record lists a doubt. It counts from a metastable form of the surface, which other members may not. Its radical was aimed by rule, with no wider search. It takes a hydrogen bond from an OH neither at the path's start nor at its top saddle.", "r²SCAN+rVV10": -1.0, "HSE06-D3(BJ)": -0.99, "rev-vdW-DF2": -1.14, "RPBE": -1.01, "ωB97M-V": -0.96}, {"member": "O", "note": "Its own record lists a doubt. It counts from a metastable form of the surface, which other members may not.", "r²SCAN+rVV10": -0.84, "HSE06-D3(BJ)": -0.65, "rev-vdW-DF2": -0.86, "RPBE": -0.73, "ωB97M-V": -0.63}, {"member": "OH", "note": "Its own record lists a doubt. It counts from a metastable form of the surface, which other members may not.", "r²SCAN+rVV10": -1.38, "HSE06-D3(BJ)": -1.32, "rev-vdW-DF2": -1.55, "RPBE": -1.44, "ωB97M-V": -1.26}], "agreement": {"margin": 0.03, "all methods but RPBE": {"on_each_member's_sign": {"agree": 4, "disagree": 0}, "on_each_pair's_order": {"agree": 5, "disagree": 0, "too_close_to_tell": 1}}, "all methods": {"on_each_member's_sign": {"agree": 4, "disagree": 0}, "on_each_pair's_order": {"agree": 5, "disagree": 1}}, "HSE06-D3(BJ) against r²SCAN+rVV10": {"on_each_member's_sign": {"agree": 4, "disagree": 0}, "on_each_pair's_order": {"agree": 6, "disagree": 0}, "mean_difference": 0.115, "mean_absolute_difference_as_percent_of_the_mean_size": 11.5, "mean_absolute_difference_in_changes_between_members_as_percent_of_their_mean_size": 35.7}, "rev-vdW-DF2 against r²SCAN+rVV10": {"on_each_member's_sign": {"agree": 4, "disagree": 0}, "on_each_pair's_order": {"agree": 5, "disagree": 0, "too_close_to_tell": 1}, "mean_difference": -0.11, "mean_absolute_difference_as_percent_of_the_mean_size": 11.0, "mean_absolute_difference_in_changes_between_members_as_percent_of_their_mean_size": 24.5}, "ωB97M-V against r²SCAN+rVV10": {"on_each_member's_sign": {"agree": 4, "disagree": 0}, "on_each_pair's_order": {"agree": 6, "disagree": 0}, "mean_difference": 0.142, "mean_absolute_difference_as_percent_of_the_mean_size": 14.2, "mean_absolute_difference_in_changes_between_members_as_percent_of_their_mean_size": 30.1}, "RPBE against r²SCAN+rVV10": {"on_each_member's_sign": {"agree": 4, "disagree": 0}, "on_each_pair's_order": {"agree": 5, "disagree": 1}, "mean_difference": 0.0025, "mean_absolute_difference_as_percent_of_the_mean_size": 5.3, "mean_absolute_difference_in_changes_between_members_as_percent_of_their_mean_size": 27.0}}}]}